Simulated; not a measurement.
{"formula": "Mg2SeS", "space_group": "I-42d", "property": "infrared spectrum", "method": {"name": "r²SCAN, from the harmonic vibrations at Γ and the Born charges", "program": "dft", "known_error": "In our tests of r²SCAN on 200 measured infrared and Raman lines of 41 crystals, half of the frequencies were within 1.6% and nine in ten within 7%, soft ones worst, but no intensity was compared with a measurement."}, "notes": ["By symmetry, the optical modes are A1 + 3B1, seen in Raman spectra alone; 3B2 + 6E, seen in both Raman and infrared spectra; and 2A2, seen in neither.", "Only a few kinds of bond are examined in naming a mode's motion, so it may also stretch others.", "The lines are at their harmonic, transverse frequencies. Stability away from Γ wasn't calculated. Intensities are areas, averaged over directions and for a mole of the formula as it's written. A relative one has the largest as 100, and is null where symmetry forbids the line. Brackets give the direction of the field that is absorbed. Only the main shares of the kinetic energy are given.", "The remaining notes are on the crystal's structure and ground state.", "The gap in r²SCAN is typically 20 to 30% too narrow, by our tests."], "caution": "Some of these results are doubtful; see the notes after them.", "values": {"infrared_active_lines": 9, "strongest_line_cm-1": 310, "its_intensity_km_per_mol": 373, "total_intensity_km_per_mol": 1348, "highest_polar_longitudinal_frequency_cm-1": 399, "lines": [{"frequency_cm-1": 97, "symmetry": "E (⊥ c)", "relative_intensity": 0, "raman_active": true, "kinetic_energy": "Se 66%, Mg 28%"}, {"frequency_cm-1": 125, "symmetry": "B1", "relative_intensity": null, "raman_active": true, "kinetic_energy": "Se 73%, Mg 19%"}, {"frequency_cm-1": 137, "symmetry": "E (⊥ c)", "relative_intensity": 0, "raman_active": true, "kinetic_energy": "Mg 47%, S 38%"}, {"frequency_cm-1": 139, "symmetry": "B2 (∥ c)", "relative_intensity": 0, "raman_active": true, "kinetic_energy": "S 34%, Mg 33%, Se 32%"}, {"frequency_cm-1": 210, "symmetry": "E (⊥ c)", "relative_intensity": 6, "raman_active": true, "kinetic_energy": "Se 40%, S 40%, Mg 20%"}, {"frequency_cm-1": 233, "symmetry": "B1", "relative_intensity": null, "raman_active": true, "kinetic_energy": "S 44%, Mg 31%, Se 25%"}, {"frequency_cm-1": 268, "symmetry": "E (⊥ c)", "relative_intensity": 37, "raman_active": true, "kinetic_energy": "Mg 73%, Se 26%", "motion": "stretches Mg–Se"}, {"frequency_cm-1": 277, "symmetry": "B2 (∥ c)", "relative_intensity": 46, "raman_active": true, "kinetic_energy": "Mg 82%, Se 18%", "motion": "stretches Mg–Se"}, {"frequency_cm-1": 298, "symmetry": "A2", "relative_intensity": null, "raman_active": false, "kinetic_energy": "Mg 100%", "motion": "stretches Mg–Se"}, {"frequency_cm-1": 298, "symmetry": "A1", "relative_intensity": null, "raman_active": true, "kinetic_energy": "Mg 100%", "motion": "stretches Mg–Se and Mg–S"}, {"frequency_cm-1": 310, "symmetry": "E (⊥ c)", "relative_intensity": 100, "raman_active": true, "kinetic_energy": "Mg 51%, S 46%", "motion": "stretches Mg–S"}, {"frequency_cm-1": 314, "symmetry": "B1", "relative_intensity": null, "raman_active": true, "kinetic_energy": "Mg 50%, S 49%", "motion": "stretches Mg–S"}, {"frequency_cm-1": 332, "symmetry": "E (⊥ c)", "relative_intensity": 98, "raman_active": true, "kinetic_energy": "Mg 50%, S 50%", "motion": "stretches Mg–S"}, {"frequency_cm-1": 333, "symmetry": "B2 (∥ c)", "relative_intensity": 74, "raman_active": true, "kinetic_energy": "Mg 55%, S 45%", "motion": "stretches Mg–S"}, {"frequency_cm-1": 335, "symmetry": "A2", "relative_intensity": null, "raman_active": false, "kinetic_energy": "Mg 100%", "motion": "stretches Mg–S"}]}, "structure": {"cell": {"a": 5.806, "c": 11.587}, "sites": [["Mg", "8d", 0.266, 0.25, 0.125], ["Se", "4a", 0, 0, 0], ["S", "4b", 0, 0, 0.5]], "relaxed_in": "r²SCAN", "starting_structure": "a calculated one from the Alexandria database"}, "ground_state": {"method": "r²SCAN", "program": "dft", "energy_above_hull_meV_per_atom": 22, "magnetic_order": "none"}, "notes_on_the_results": {"notes": ["The second strongest line, at 332 cm⁻¹, is 98% as strong as the strongest, so a small error could make them change places.", "The Born charges, as means over directions and each element's atoms, are 1.90 for Mg, −1.81 for Se and −1.98 for S."]}, "run_times": {"this_property": ["r²SCAN DFPT Γ-point phonons, permittivity and Born charges with their ground state (8 atoms, 75 k-points, further k-points of its own for the field's response): 25 s on 16 vCPUs (AMD EPYC)."]}}